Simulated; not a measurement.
{"title": "Selective deposition: binding and first reactions of Hf(NMe₂)₄ [tetrakis(dimethylamido)hafnium] on Ru(0001), with a quarter layer of O in hcp hollows (2×2)", "notation": "A star marks what is bound to the surface. NMe₂ is dimethylamido.", "series": [{"series": "Selective deposition: Hf(NMe₂)₄ [tetrakis(dimethylamido)hafnium] on each surface", "what_changes": "the surface"}, {"series": "Selective deposition: each precursor on Ru(0001), with a quarter layer of O in hcp hollows (2×2)", "what_changes": "the precursor"}], "method": {"slab": "The slab was cut from the bulk crystal, with 4 atomic layers. The lowest 2 are held at the bulk's places. For this record DFT relaxed all but the 32 held atoms of the slab's 68 (Ru₆₄O₄), in a periodic cell of 10.79 by 10.79 Å at 120° (1.01 nm²) that is 30 Å high.", "dft": "Plane-wave PAW DFT, with a cutoff of 540 eV (around which the plane waves fade out), a 3×3 mesh of k-points shifted from Γ by 0.5 and 0.5 of a step, Gaussian smearing of 0.2 eV and a dipole correction. Each gas is one molecule in a box, at the same cutoff. Structures were converged on r²SCAN+rVV10's own forces, to 0.03 eV/Å unless a doubt says otherwise, by our optimiser, in which a learned potential only chooses the next point. Each energy is then a single point with a search for lower electronic states, magnetic ones included. The values in optB88-vdW, rev-vdW-DF2 and RPBE are such single points on r²SCAN+rVV10's structures, and not those methods' own minima or saddles. RPBE has no dispersion term, so can put a state that dispersion binds, as it does a large adsorbed molecule, far too high.", "search_for_poses": "Poses of the whole molecule were proposed by the learned potential PET-MAD-S 1.6.0 and another learned potential, from 240 starts and by brief heating. DFT relaxed 6 of the lowest. The bound state is the lowest that stayed whole, of those and of the reactions' own starts, and a lower one may exist.", "search_for_reactions": "The sorts of reaction were chosen by rule, from the molecule's groups and the face's sites. Each was searched with the potential PET-MAD (PET-MAD-S 1.6, learned from r²SCAN without spin), with D3(BJ) added, from many docked starts at a few sites of each kind and from the lowest poses, by climbing from half-made bonds and by driving them. DFT followed the likeliest paths of the likeliest sorts, going by their tops and by how firmly their products are held. A product is its own path's, and a lower one may lie at another site. A saddle has a negative curvature in DFT, and was followed down on both sides. No barrier was searched for between the gas, the bound state and a path's own start. A lower path, or another reaction altogether, may exist.", "warnings": "The optimiser's points go through the program's interface for dynamics, which can warn of a trajectory's energy whenever the search jumps to an unrelated structure. A real change of electronic state at a given structure shows against its single point, and is then listed as a doubt.", "states": "All of these are r²SCAN+rVV10's, unless a key names another method. An atom's number is its place in the cell, and a bonded neighbour is any atom within about 1.3 times the sum of the covalent radii, which at a saddle can be a mere contact. Energies count from the surface before the step, with any arriving gas far away. An imaginary wavenumber is from DFT's curvature along a direction that the optimiser's model gave, so its size is a lower limit. Where a molecule has no bound empty level, its LUMO is a state of its box. A d band's centre is taken from 10 eV below the Fermi level to 5 eV above. The dipole is the whole cell's, and is positive where its positive end is on top. Lists of vibrations hold the other atoms still, and so can give a smaller imaginary one. Positions are those of the molecule and the atoms that hold it, with the vacuum along +z."}, "known_errors": ["This method's transition states missed our check against measurements: r²SCAN+rVV10 put 18 of 19, mostly of small molecules on silicon and metals, lower against the gas than experiments do, and was off by 0.38 eV on average (76% of their mean size, or 3.7 decades in a rate at 250 °C), and rev-vdW-DF2 by 0.30 eV (59%). A second check judged r²SCAN+rVV10's mean errors by pass marks that we fixed beforehand. Its measurements are mostly of small molecules, and its desorptions mostly of weakly bound ones, near 200 K. The 55 free-energy barriers to desorption from metals were 22% off, mostly too high, which passes, but is no better than guessing one value for all (rev-vdW-DF2 was 30% off, mostly too low, and misses). Without Au and Ag r²SCAN+rVV10's error is 32%, which would miss. The 31 on bare oxides and graphite were 18% off, which passes (rev-vdW-DF2 was 29% off, and misses). The 20 prefactors of desorption were 1.5 decades off, mostly too high, which only just passes, but is no better than guessing one value for all. The 16 free-energy barriers to a first reaction on metals were 26% off, mostly too low, which misses (rev-vdW-DF2 was 26% off, mostly too low, and misses). The 14 free-energy barriers to a layer's decomposition on metals were 51% off, mostly too high, which misses, and is no better than guessing one value for all (rev-vdW-DF2 was 50% off, and misses). The worst was four times too high, in a perfect layer that left its fragments no free site, and 3 more layers gave no value. The 10 chances that a precursor reacts at a collision were 4.2 decades off, too high in 8, which misses, and is no better than guessing one value for all (rev-vdW-DF2 was 4.0 decades off, too high in 8, and misses). About half of those references are our estimates from the dose that saturates a face, whereas the calculation is for its best site. The 12 chances that H₂ or CH₄ reacts at a collision with a metal were 1.6 decades off, too high in 12, which passes (rev-vdW-DF2 was 1.0 decades off, too high in 10, and passes). The 43 full layers' densities were 27% off, which misses. On metals the outcome was right for 42 of 43 molecules that react on heating, and 18 of 27 that leave whole, which misses. Another 5 of its slowest cases hadn't ended. No rate was checked for a precursor of Mo, Ru or Hf, on a native oxide, or for any precursor on a layer.", "In r²SCAN+rVV10, 39 bound states moved by 0.02 eV on average (1% of the binding), and by 0.2 eV at most. The tops of 34 fastest reactions moved by 0.11 eV (11% of the barrier): four were lower by 0.1 to 0.5 eV, and three were higher, the worst by 0.8 and 1.2 eV. Once a slower reaction's top fell by 0.5 eV, which made it the fastest. Both searches share their potentials and their rules for sites, so they can miss the same path.", "Outside the rates, energies are electronic ones, extrapolated to no smearing, with no zero-point, thermal or entropy terms and no spin–orbit coupling. They hold for this slab and coverage, and the slab's size wasn't varied for this case.", "The face is one ideal slab, without steps, defects or impurities other than any that its description names, and it carries one such molecule in each cell.", "These are calculated steps on ideal slabs, and no forecast of whether or where a film grows, even where the methods agree. A rule that we built on such steps called 22 of 50 published cases of selective deposition rightly (44%), where always saying “no selectivity” gets 25."], "doubts": ["Some of these results are doubtful; see the notes after them."], "binding": {"value": {"quantity": "adsorption energy, which is negative where it binds. With its sign turned it's the barrier to desorption, if none lies in the way of adsorption", "eV": {"r²SCAN+rVV10": -3.22, "optB88-vdW": -2.86, "rev-vdW-DF2": -2.64, "RPBE": 0.8}, "agreement": "The slab's 3 methods with dispersion agree on the sign, and span 0.58 eV, or 18% of r²SCAN+rVV10's value. RPBE, without dispersion, has the opposite sign to r²SCAN+rVV10."}, "relaxed_poses_above_the_lowest_in_r²SCAN+rVV10_eV": "0.00, 0.25, 0.31, 0.31, 0.54, 0.58. These are the relaxations' own energies, before any search for a lower magnetic state.", "held_by": "1 bond between its Hf and the face's O, 1 bond between its Hf and the face's Ru and 2 bonds between its N and the face's Ru", "shortest_distances_Å": {"its Hf to the face's O": 2.18, "its Hf to the face's Ru": 2.84, "its N to the face's Ru": 2.25}, "its_most_stretched_bond": "Hf–N, by 17%", "states": {"the surface alone": {"bonded_neighbours_Å": {"Ru52": "O66 2.00, 9 Ru at 2.54 to 2.86", "O66": "Ru51 2.00, Ru63 2.00, Ru52 2.00"}, "bader_charges_e": {"Ru52": 0.24, "O66": -0.93}, "work_function_eV": 5.29, "d_band_centres_from_the_fermi_level_eV": {"Ru52": -1.88}, "dipole_e_Å": -0.09}, "the free molecule": {"bonded_neighbours_Å": {"Hf69": "N71 2.03, N89 2.03, N98 2.04, N80 2.04"}, "bader_charges_e": {"Hf69": 2.4}, "homo_lumo_gap_eV": {"r²SCAN+rVV10": 4.44}}, "the bound molecule": {"bonded_neighbours_Å": {"Ru52": "O66 2.08, 9 Ru at 2.52 to 2.82, Hf69 2.84", "O66": "Ru52 2.08, Ru63 2.08, Ru51 2.09, Hf69 2.18", "Hf69": "N71 2.04, N98 2.06, N89 2.35, N80 2.38, O66 2.18, Ru52 2.84"}, "bader_charges_e": {"Ru52": 0.02, "O66": -1.09, "Hf69": 2.43, "sum over the atoms from the gas": 0.32}, "work_function_eV": 3.93, "dipole_e_Å": 0.67}}, "vibrations": {"method": "r²SCAN+rVV10, harmonic, with imaginary wavenumbers written as negative", "moving_atoms": "C8H24HfN4O3", "zero_point_energy_less_the_reactants_eV": 0.16, "wavenumbers_per_cm": [3165, 3141, 3107, 3102, 3088, 3071, 3058, 3050, 3032, 3028, 2999, 2986, 2984, 2979, 2966, 2965, 2961, 2959, 2947, 2941, 2939, 2937, 2931, 2916, 1507, 1505, 1498, 1492, 1491, 1488, 1483, 1479, 1478, 1475, 1473, 1467, 1463, 1457, 1453, 1450, 1448, 1447, 1442, 1440, 1424, 1419, 1414, 1413, 1266, 1264, 1217, 1213, 1150, 1148, 1147, 1146, 1144, 1134, 1119, 1116, 1096, 1092, 1090, 1089, 1072, 1069, 1022, 1021, 971, 949, 900, 895, 537, 535, 520, 514, 501, 490, 475, 439, 426, 416, 414, 408, 404, 391, 383, 382, 374, 365, 349, 336, 314, 303, 300, 290, 273, 271, 261, 252, 240, 228, 222, 219, 214, 205, 199, 176, 157, 145, 128, 127, 108, 98, 89, 78, 72, 68, 49, 30]}, "positions_Å": "Ru51 -1.30 5.41 12.34; Ru52 -2.70 7.85 12.27; Ru56 -0.06 7.78 12.43; Ru63 -4.10 5.41 12.33; Ru64 -5.35 7.76 12.43; O66 -2.71 6.27 13.62; Hf69 -2.79 7.87 15.10; C70 -2.73 5.12 16.56; N71 -2.65 6.56 16.66; C72 -2.25 6.94 18.00; H73 -1.78 4.65 16.88; H74 -3.52 4.71 17.21; H75 -2.93 4.79 15.54; H76 -3.01 6.68 18.75; H77 -2.05 8.01 18.08; H78 -1.33 6.41 18.30; C79 0.02 6.40 15.21; N80 -0.46 7.68 14.65; C81 0.26 8.71 15.43; H82 -0.13 6.38 16.29; H83 -0.53 5.55 14.79; H84 1.09 6.25 15.02; H85 -0.04 9.71 15.15; H86 1.35 8.62 15.29; H87 0.06 8.57 16.50; C88 -5.47 6.27 15.21; N89 -5.07 7.58 14.66; C90 -5.95 8.56 15.33; H91 -4.89 5.45 14.78; H92 -6.53 6.07 15.04; H93 -5.30 6.27 16.30; H94 -5.65 9.58 15.11; H95 -6.99 8.41 15.03; H96 -5.91 8.41 16.42; C97 -3.71 9.76 17.23; N98 -2.90 9.70 16.02; C99 -2.43 11.04 15.72; H100 -4.10 8.78 17.50; H101 -3.11 10.13 18.08; H102 -4.56 10.44 17.11; H103 -1.78 11.06 14.85; H104 -3.27 11.72 15.52; H105 -1.86 11.46 16.57"}, "reactions": [{"sort": "scission of one of its C–H bonds on the face's metal atoms", "equation": "Hf(NMe₂)₄ → C₈H₂₃HfN₄* + H*, by C–H scission, on the face's metal atoms", "reacting_bonds": {"where_the_path's_search_began": "at a C bonded to three H and one N, over one Ru atom", "bonds_to_break": ["C88–H92"], "pairs_that_the_search_drew_together": ["H92–Ru56", "C88–Ru56"]}, "outcome": "One saddle was found on the path.", "doubts": ["Some of these results are doubtful; see the notes after them."], "values": [{"quantity": "barrier, from the bound molecule to the highest saddle", "eV": {"r²SCAN+rVV10": 0.69, "optB88-vdW": 0.8, "rev-vdW-DF2": 0.72, "RPBE": 0.82}, "agreement": "The slab's 3 methods with dispersion span 0.11 eV, or 16% of r²SCAN+rVV10's value."}, {"quantity": "energy of the highest saddle, from the reactants apart", "eV": {"r²SCAN+rVV10": -2.54, "optB88-vdW": -2.07, "rev-vdW-DF2": -1.92, "RPBE": 1.61}, "agreement": "The slab's 3 methods with dispersion agree on the sign, and span 0.62 eV, or 24% of r²SCAN+rVV10's value. RPBE, without dispersion, has the opposite sign to r²SCAN+rVV10."}, {"quantity": "reaction energy with all the products on the surface, from the reactants apart", "eV": {"r²SCAN+rVV10": -2.69, "optB88-vdW": -2.19, "rev-vdW-DF2": -2.06, "RPBE": 1.5}, "agreement": "The slab's 3 methods with dispersion agree on the sign, and span 0.63 eV, or 23% of r²SCAN+rVV10's value. RPBE, without dispersion, has the opposite sign to r²SCAN+rVV10."}], "states": [{"state": "the path's start", "is": "a minimum", "energy_eV": -2.98, "lengths_Å": {"C88–H92": 1.17, "H92–Ru56": 1.97, "C88–Ru56": 2.96}, "bonded_neighbours_Å": {"Ru56": "H92 1.97, 9 Ru at 2.56 to 2.72", "C88": "H91 1.09, H93 1.10, H92 1.17, N89 1.41", "H92": "C88 1.17, Ru56 1.97"}, "bader_charges_e": {"Ru56": 0.01, "C88": 0.43, "H92": -0.08, "sum over the atoms from the gas": 0.39}, "work_function_eV": 3.65, "dipole_e_Å": 0.82, "other_bonds_since_the_reactants": "Ru53–Hf69, Ru54–Hf69, Ru54–N80, Ru58–Hf69, Ru58–N71 and O67–Hf69 formed"}, {"state": "the saddle", "is": "a saddle", "energy_eV": -2.54, "lengths_Å": {"C88–H92": 2.26, "H92–Ru56": 1.66, "C88–Ru56": 3.26}, "imaginary_wavenumber_per_cm": 355, "bonded_neighbours_Å": {"Ru56": "H92 1.66, 9 Ru at 2.54 to 2.71", "C88": "H91 1.09, H93 1.09, N89 1.29", "H92": "Ru56 1.66"}, "bader_charges_e": {"Ru56": 0.03, "C88": 0.7, "H92": -0.22, "sum over the atoms from the gas": 0.55}, "work_function_eV": 3.15, "dipole_e_Å": 1.1, "other_bonds_since_the_reactants": "Ru53–Hf69, Ru54–Hf69, Ru54–N80, Ru58–Hf69, Ru58–N71 and O67–Hf69 formed"}, {"state": "the path's end", "is": "a minimum", "energy_eV": -2.69, "lengths_Å": {"C88–H92": 2.8, "H92–Ru56": 1.83, "C88–Ru56": 3.05}, "bonded_neighbours_Å": {"Ru56": "H92 1.83, 9 Ru at 2.58 to 2.74", "C88": "H91 1.09, H93 1.09, N89 1.29", "H92": "Ru56 1.83, Ru51 1.89, Ru55 1.90"}, "bader_charges_e": {"Ru56": 0.03, "C88": 0.65, "H92": -0.26, "sum over the atoms from the gas": 0.48}, "work_function_eV": 3.16, "dipole_e_Å": 1.11, "other_bonds_since_the_reactants": "Ru51–H92, Ru53–Hf69, Ru54–Hf69, Ru54–N80, Ru55–H92, Ru58–Hf69, Ru58–N71, O67–Hf69 and 1 more formed"}], "vibrations_at_its_top": {"method": "r²SCAN+rVV10, harmonic, with imaginary wavenumbers written as negative", "moving_atoms": "C8H24HfN4O3", "zero_point_energy_less_the_reactants_eV": -0.04, "wavenumbers_per_cm": [3182, 3150, 3102, 3098, 3089, 3084, 3082, 3072, 3059, 3035, 3019, 3010, 2985, 2983, 2974, 2960, 2955, 2943, 2933, 2930, 2918, 2911, 2907, 1769, 1611, 1508, 1502, 1493, 1489, 1487, 1480, 1475, 1473, 1471, 1469, 1467, 1459, 1456, 1453, 1449, 1442, 1437, 1429, 1426, 1417, 1409, 1401, 1265, 1248, 1233, 1229, 1157, 1153, 1147, 1144, 1133, 1129, 1121, 1114, 1094, 1083, 1077, 1075, 1041, 1035, 969, 967, 955, 918, 884, 709, 626, 560, 534, 524, 511, 501, 493, 461, 436, 427, 421, 415, 410, 391, 382, 378, 361, 344, 335, 311, 300, 290, 286, 266, 251, 247, 237, 233, 224, 218, 213, 204, 194, 172, 167, 164, 152, 144, 128, 108, 100, 92, 87, 81, 58, 46, 42, 24, -352]}, "positions_Å": {"the saddle": "Ru54 -2.72 12.43 12.48; Ru56 -0.01 7.77 12.26; Ru58 0.04 12.61 12.58; Hf69 -1.09 11.47 15.14; C70 1.78 12.60 15.14; N71 0.41 12.97 14.75; C72 0.10 14.27 15.37; H73 2.51 13.31 14.73; H74 1.88 12.61 16.23; H75 2.03 11.59 14.78; H76 0.16 14.17 16.46; H77 -0.90 14.60 15.08; H78 0.81 15.04 15.05; C79 -3.70 11.30 15.53; N80 -2.97 12.41 14.89; C81 -3.54 13.64 15.44; H82 -3.41 10.33 15.10; H83 -3.53 11.30 16.62; H84 -4.78 11.36 15.35; H85 -2.91 14.51 15.24; H86 -3.70 13.55 16.52; H87 -4.52 13.84 14.98; C88 0.11 8.53 15.43; N89 -0.97 9.21 15.65; C90 -2.07 8.48 16.27; H91 0.97 9.00 14.96; H92 -0.06 7.03 13.75; H93 0.22 7.51 15.80; H94 -2.50 9.09 17.07; H95 -2.84 8.29 15.51; H96 -1.74 7.52 16.67; C97 0.27 10.90 17.91; N98 -0.75 11.62 17.18; C99 -1.42 12.54 18.08; H100 0.88 10.27 17.25; H101 0.96 11.58 18.43; H102 -0.16 10.24 18.68; H103 -2.11 13.19 17.54; H104 -1.99 12.01 18.86; H105 -0.70 13.19 18.60", "the path's end": "Ru51 -1.30 5.40 12.39; Ru54 -2.72 12.44 12.47; Ru55 1.29 5.42 12.39; Ru56 -0.01 7.82 12.29; Ru58 0.05 12.61 12.57; Hf69 -1.10 11.42 15.14; C70 1.75 12.59 15.15; N71 0.38 12.96 14.76; C72 0.06 14.25 15.38; H73 2.48 13.31 14.75; H74 1.84 12.60 16.25; H75 2.01 11.59 14.80; H76 0.08 14.14 16.47; H77 -0.92 14.60 15.06; H78 0.80 15.01 15.10; C79 -3.69 11.28 15.53; N80 -2.96 12.40 14.90; C81 -3.50 13.63 15.47; H82 -3.41 10.32 15.08; H83 -3.52 11.27 16.62; H84 -4.77 11.36 15.35; H85 -2.89 14.49 15.23; H86 -3.60 13.54 16.56; H87 -4.51 13.81 15.07; C88 0.08 8.43 15.27; N89 -0.98 9.12 15.53; C90 -2.11 8.39 16.09; H91 0.96 8.91 14.88; H92 -0.02 6.36 13.39; H93 0.14 7.37 15.52; H94 -2.52 8.94 16.94; H95 -2.89 8.28 15.33; H96 -1.81 7.38 16.41; C97 0.34 10.74 17.82; N98 -0.71 11.49 17.17; C99 -1.39 12.33 18.13; H100 0.94 10.19 17.09; H101 1.02 11.40 18.38; H102 -0.06 10.00 18.53; H103 -2.13 12.97 17.65; H104 -1.91 11.73 18.90; H105 -0.68 12.98 18.67"}, "notes_on_the_results": {"doubts": ["In the saddle the molecule comes within 3.0 Å of its periodic image, so the values are those of a crowded layer."]}}, {"sort": "scission of its Hf–NMe₂ bond", "equation": "Hf(NMe₂)₄ → Hf(NMe₂)₃* + NMe₂*", "outcome": "All the structures that it had calculated, on any proposed path, were then linked to their near neighbours. The top that is given is the highest structure on the lowest such chain from the whole molecule to a product of this sort, perhaps at another site. That product lies at about -3.0 eV in r²SCAN+rVV10, but the products that are given are the first search's. Any doubts or notes on a saddle or a path are the first search's. The product has a lower form, which a learned potential found and DFT relaxed, and the way to it wasn't calculated. The reaction energy is that form's.", "doubts": ["Its top is the highest structure on the lowest way through all that DFT's search calculated, and may be no true saddle.", "Some of these results are doubtful; see the notes after them."], "values": [{"quantity": "barrier, from the bound molecule to the approximate top", "eV": {"r²SCAN+rVV10": 0.29, "optB88-vdW": 0.24, "rev-vdW-DF2": 0.23, "RPBE": 0.15}, "agreement": "The slab's 3 methods with dispersion span 0.06 eV, or 21% of r²SCAN+rVV10's value."}, {"quantity": "energy of the approximate top, from the reactants apart", "eV": {"r²SCAN+rVV10": -2.94, "optB88-vdW": -2.62, "rev-vdW-DF2": -2.41, "RPBE": 0.94}, "agreement": "The slab's 3 methods with dispersion agree on the sign, and span 0.53 eV, or 18% of r²SCAN+rVV10's value. RPBE, without dispersion, has the opposite sign to r²SCAN+rVV10."}, {"quantity": "reaction energy with all the products on the surface, from the reactants apart", "eV": {"r²SCAN+rVV10": -2.98, "optB88-vdW": -2.65, "rev-vdW-DF2": -2.45, "RPBE": 0.86}, "agreement": "The slab's 3 methods with dispersion agree on the sign, and span 0.53 eV, or 18% of r²SCAN+rVV10's value. RPBE, without dispersion, has the opposite sign to r²SCAN+rVV10."}], "states": [{"state": "the approximate top", "lengths_Å": {"Hf69–N89": 3.17, "Hf69–O66": 2.13, "N89–Ru64": 2.03}, "bonded_neighbours_Å": {"Ru64": "N89 2.03, 9 Ru at 2.67 to 2.75", "O66": "Ru63 2.07, Ru52 2.09, Ru51 2.09, Hf69 2.13", "Hf69": "N71 2.04, N98 2.06, N80 2.17, O66 2.13, Ru52 2.77, Ru56 3.41", "N89": "C90 1.46, C88 1.46, Ru64 2.03"}, "bader_charges_e": {"Ru64": 0.25, "O66": -1.1, "Hf69": 2.37, "N89": -1.05}, "work_function_eV": 3.89, "dipole_e_Å": 0.69}, {"state": "the settled product", "bonded_neighbours_Å": {"Ru64": "N89 1.96, 9 Ru at 2.69 to 2.73", "O66": "Ru63 2.06, Ru52 2.09, Ru51 2.10, Hf69 2.08", "Hf69": "N71 2.04, N98 2.05, N80 2.13, O66 2.08, Ru52 2.83, Ru56 3.22, Ru51 3.46", "N89": "C88 1.45, C90 1.45, Ru64 1.96"}, "bader_charges_e": {"Ru64": 0.27, "O66": -1.11, "Hf69": 2.36, "N89": -1.01}, "work_function_eV": 3.75, "dipole_e_Å": 0.77}], "notes_on_the_results": {"doubts": ["In saddle 2 the molecule comes within 2.3 Å of its periodic image, so the values are those of a crowded layer.", "At saddle 2 none of the step's own bonds is clearly forming or breaking: each is either well beyond a bond's length or little changed by the unstable mode, in which N89 moves most. So it's either a very loose saddle or that of another motion on the way, such as a group's turning. Values that rest on it are this path's, and a better path may lie lower."]}}], "other_sorts_that_were_searched": [{"sort": "scission of one of its C–H bonds at the face's O", "equation": "Hf(NMe₂)₄ → C₈H₂₃HfN₄* + H*, by C–H scission, with the H going to the face's O", "outcome": "The potential ranked it behind those above, so DFT didn't follow it."}], "rates": {"about": "Rates are by transition-state theory, from each named method's energies on r²SCAN+rVV10's structures, with a value for each temperature. The spread is the range of the methods' logarithms. rev-vdW-DF2 and optB88-vdW are close kin, so their agreement shows little. Gases are ideal, with their translation, rigid rotation, symmetry number and spin. Calculated vibrations are r²SCAN+rVV10's harmonic ones, of the whole molecule and of the surface's light atoms that it engages. A small imaginary one counts as real, and any under 50 cm⁻¹ is raised to that. Estimated vibrations come from a rule of ours, which turns a gas's rigid motions into soft vibrations and is fitted to calculated ones, so their prefactors are only typical ones. On 919 calculated states, most of them outside that fit, it misses the free energy's thermal part by 12% on average (about 13-fold in a rate at 280 °C), and by far more with bulky ligands, so it's shifted to match a like calculated state where there is one. Every site is taken to cover 0.2 nm², to match the calculated one, to ignore its neighbours and to trap each molecule that strikes it while it's empty. Desorption follows from that by detailed balance. “At once” marks a constant over kT/h, about 10¹³ s⁻¹, where this theory fails and no spread is given. A reaction's rate is how fast an unreacted site is converted for good, if that were its only reaction. A product can fall back until its by-product leaves, or until a further step uses it up, which is assumed to take a second. Only the time that a site spends unreacted is counted, so a rate can exceed that step's. An H atom that splits off an arriving molecule on a metal is assumed not to return. The rate includes the wait for a molecule, so it can't exceed the collisions, and methods that all reach that limit may still differ on the barrier. Tunnelling, other conformers and a weakly bound molecule's free gliding are left out, so the spread isn't the whole error. These are single steps on an ideal face, and not rates of growth.", "celsius": [150, 250, 350, 450], "gas_pressure_Pa": 10, "log10_collisions_with_a_site_per_second": [4.1, 4.1, 4.0, 4.0], "the_whole_molecule": {"vibrations": "calculated", "entropy_of_adsorption_J_per_mol_K_at_250_C_and_1_bar": -305, "desorption": {"log10_prefactor_per_second_at_250_C": 23.8, "arrhenius_activation_energy_eV_at_250_C": {"r²SCAN+rVV10": 3.08, "rev-vdW-DF2": 2.5, "optB88-vdW": 2.72}, "log10_rate_constant_per_second": {"r²SCAN+rVV10": [-12.9, -5.9, -1.1, 2.3], "rev-vdW-DF2": [-6.0, -0.2, 3.6, 6.4], "optB88-vdW": [-8.7, -2.4, 1.8, 4.8], "spread": [6.9, 5.7, 4.7, 4.1]}}, "log10_share_of_sites_taken_if_it_did_not_react": {"r²SCAN+rVV10": [0.0, 0.0, 0.0, 0.0], "rev-vdW-DF2": [0.0, 0.0, -0.1, -2.3], "optB88-vdW": [0.0, 0.0, 0.0, -0.8], "spread": [0.0, 0.0, 0.1, 2.3]}}, "reactions": [{"equation": "Hf(NMe₂)₄ → C₈H₂₃HfN₄* + H*, by C–H scission, on the face's metal atoms", "note": "By r²SCAN+rVV10 at 150 °C its H could return within a second, so its rate holds only if that H is carried off.", "vibrations": "calculated and estimated", "over_its_transition_state_from_the_bound_molecule": {"log10_prefactor_per_second_at_250_C": 14.4, "arrhenius_activation_energy_eV_at_250_C": {"r²SCAN+rVV10": 0.56, "rev-vdW-DF2": 0.59, "optB88-vdW": 0.67}, "log10_rate_constant_per_second": {"r²SCAN+rVV10": [7.8, 9.1, 9.9, 10.6], "rev-vdW-DF2": [7.4, 8.8, 9.7, 10.4], "optB88-vdW": [6.5, 8.0, 9.0, 9.8], "spread": [1.3, 1.1, 0.9, 0.8]}}, "log10_reverse_rate_constant_per_second": {"r²SCAN+rVV10": [12.3, 12.5, 12.6, 12.7], "rev-vdW-DF2": [12.4, 12.6, 12.7, 12.8], "optB88-vdW": [12.7, 12.8, 12.9, 13.0], "spread": [0.4, 0.3, 0.3, 0.3]}, "log10_chance_that_a_colliding_molecule_reacts_before_it_leaves": {"r²SCAN+rVV10": [0.0, 0.0, 0.0, 0.0], "rev-vdW-DF2": [0.0, 0.0, 0.0, 0.0], "optB88-vdW": [0.0, 0.0, 0.0, 0.0], "spread": [0.0, 0.0, 0.0, 0.0]}, "log10_rate_per_site_per_second_if_it_were_the_only_reaction": {"r²SCAN+rVV10": [4.1, 4.1, 4.0, 4.0], "rev-vdW-DF2": [4.1, 4.1, 4.0, 4.0], "optB88-vdW": [4.1, 4.1, 4.0, 4.0], "spread": [0.0, 0.0, 0.0, 0.0]}}, {"equation": "Hf(NMe₂)₄ → Hf(NMe₂)₃* + NMe₂*", "note": "An approximate top stands in for its transition state, so its rate is rough. By r²SCAN+rVV10 at 150 °C its product mostly falls back, so its rate rests on the assumed further step, and would be higher if that is quicker.", "vibrations": "calculated", "over_its_transition_state_from_the_bound_molecule": {"log10_prefactor_per_second_at_250_C": 13.2, "log10_rate_constant_per_second": {"r²SCAN+rVV10": [9.9, 10.5, 10.9, 11.3], "rev-vdW-DF2": [10.6, 11.1, 11.4, 11.7], "optB88-vdW": [10.4, 11.0, 11.3, 11.6], "spread": [0.7, 0.6, 0.5, 0.4]}}, "log10_rate_per_site_per_second_if_it_were_the_only_reaction": {"r²SCAN+rVV10": [-1.6, -1.1, -0.7, -0.5], "rev-vdW-DF2": [-0.9, -0.5, -0.4, -2.4], "optB88-vdW": [-1.2, -0.8, -0.5, -1.1], "spread": [0.7, 0.6, 0.3, 1.9]}}]}, "notes_on_the_results": {"doubts": ["The bound molecule comes within 2.5 Å of its periodic image, so its energy includes that contact."]}, "run_times": ["placing of the adsorbate's starts, by geometry alone: 8 s on 4 vCPUs (AMD EPYC).", "relaxations with a learned potential, and not DFT, 2 runs (105 atoms): 1 to 47 s each on one shared H100.", "anneals by molecular dynamics, and relaxations with a learned potential, and not DFT, 3 runs (105 atoms): 38 to 51 s each on one shared H100.", "search for poses with the learned potential PET-MAD-S 1.6.0 and D3 (105 atoms): 1,593 s on 16 vCPUs (AMD EPYC).", "r²SCAN+rVV10 relaxation, with the learned potential PET-MAD choosing the steps, 12 runs (68 to 105 atoms): 177 to 565 s each on 16 vCPUs (AMD EPYC, Intel Xeon).", "r²SCAN+rVV10 single point, with a search for lower electronic states, 16 runs (68 to 105 atoms): 981 to 4,970 s each on 16 vCPUs (AMD EPYC, Intel Xeon).", "r²SCAN+rVV10 relaxation of a molecule in the DFT code, with the learned potential PET-MAD choosing the steps (37 atoms): 101 s on 16 vCPUs (AMD EPYC).", "r²SCAN+rVV10 single point of a molecule in the DFT code, with a search for lower electronic states (37 atoms): 54 s on 16 vCPUs (AMD EPYC).", "search for the step's paths with the learned potential PET-MAD and D3(BJ), 3 runs (105 atoms): 2,524 to 4,915 s each on 16 vCPUs (AMD EPYC, Intel Xeon).", "r²SCAN+rVV10 search for saddles and their ends in the DFT code, with the learned potential PET-MAD choosing the steps, 2 runs (105 atoms): 5,790 to 7,081 s each on 32 vCPUs (AMD EPYC, Intel Xeon).", "rev-vdW-DF2 single point, with a search for lower electronic states, 4 runs (68 to 105 atoms): 501 to 855 s each on 16 vCPUs (AMD EPYC, Intel Xeon).", "optB88-vdW single point, with a search for lower electronic states, 4 runs (68 to 105 atoms): 377 to 586 s each on 16 vCPUs (AMD EPYC, Intel Xeon).", "RPBE single point, with a search for lower electronic states, 4 runs (68 to 105 atoms): 375 to 541 s each on 16 vCPUs (AMD EPYC).", "rev-vdW-DF2 single point of a molecule in the DFT code, with a search for lower electronic states (37 atoms): 31 s on 16 vCPUs (AMD EPYC).", "optB88-vdW single point of a molecule in the DFT code, with a search for lower electronic states (37 atoms): 23 s on 16 vCPUs (AMD EPYC).", "RPBE single point of a molecule in the DFT code, with a search for lower electronic states (37 atoms): 22 s on 16 vCPUs (AMD EPYC).", "rev-vdW-DF2 single points on 4 structures in the DFT code, with a search for lower electronic states (105 atoms): 5,055 s on 16 vCPUs (Intel Xeon).", "optB88-vdW single points on 4 structures in the DFT code, with a search for lower electronic states (105 atoms): 2,138 s on 16 vCPUs (AMD EPYC).", "RPBE single points on 4 structures in the DFT code, with a search for lower electronic states (105 atoms): 2,264 s on 16 vCPUs (Intel Xeon).", "rev-vdW-DF2 single points on 3 structures in the DFT code, with a search for lower electronic states (105 atoms): 1,724 s on 16 vCPUs (AMD EPYC).", "optB88-vdW single points on 3 structures in the DFT code, with a search for lower electronic states (105 atoms): 1,583 s on 16 vCPUs (AMD EPYC).", "RPBE single points on 3 structures in the DFT code, with a search for lower electronic states (105 atoms): 1,541 s on 16 vCPUs (AMD EPYC).", "r²SCAN+rVV10 force constants by finite differences in the DFT code, 21 runs (37 to 105 atoms): 649 to 15,140 s each on 16 vCPUs (AMD EPYC, Intel Xeon)."]}